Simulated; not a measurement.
{"formula": "Zn2Al3", "space_group": "C2/m", "property": "optical response and colour of a metal", "method": {"name": "r²SCAN", "program": "dft", "known_error": "In our tests on 21 metals, its reflectance near 633 nm missed the measured one by 4 percentage points in the median, but by 19 to 28 in copper, TiN and AuAl₂, and in an earlier test by 38 in VN."}, "notes": ["The spectrum is that of independent particles, without local fields or spin–orbit coupling. The free electrons' damping isn't calculated, but taken as 0.1 eV. The transitions between bands are smeared by 0.1 eV, and their lifetimes, which would smooth peaks and dips, are left out.", "A reflectance is a flat surface's at normal incidence, and the colour is that of its mirror reflection in daylight. They and ε are means over polarisations. The film is free-standing and has that mean ε, and the sunlight is AM1.5G. The sphere is far smaller than the wavelength, and a value for a range is a mean over photon energy.", "The lowest plasmon is taken as the first energy at which ε₁ rises through zero with an ε₂ under 2, or under 5 if that zero is sharp. The strongest peak of energy loss can lie far higher. Over 8 eV ε₁ often grazes zero, so the plasmon can be many eV wide, and another zero could have counted. Its energy hasn't been tested against measurement."], "values": {"unscreened_plasma_energy_of_free_electrons_eV": 9.32, "least_unscreened_plasma_energy_over_polarisations_eV": 8.46, "polarisation_of_plasmon_and_onset": "in the direction in which the crystal conducts best", "lowest_plasmon_eV": 14.65, "interband_onset_eV": null, "reflectance_percent": {"450 nm": 90, "550 nm": 89, "633 nm": 88, "650 nm": 88}, "permittivity_at_633_nm": {"ε1": -49, "ε2": 26}, "interband_ε2": {"0.5 eV": 209, "0.75 eV": 128, "1 eV": 83, "1.25 eV": 53, "1.5 eV": 43, "2 eV": 24, "3 eV": 6.8, "5 eV": 1.4}, "plasmonic_quality_−ε1/ε2_at_633_nm": 1.9, "colour_CIELAB": {"L*": 96, "a*": 0, "b*": 0, "C*": 1}, "sunlight_absorbed_by_an_opaque_piece_percent": 10, "daylight_through_a_10_nm_film_percent": 9, "width_of_hyperbolic_range_eV": 0.0, "absorption_of_a_small_sphere_in_water_um2_per_um3": {"400 to 700 nm": 3.1, "700 to 1350 nm": 0.91}, "mean_interband_ε2_from_800_to_2500_nm": 92}, "structure": {"cell": {"a": 14.185, "b": 2.83, "c": 8.299, "beta": 109.71}, "sites": [["Zn", "4i", 0.1938, 0, 0.3625], ["Zn", "4i", 0.2867, 0, 0.1389], ["Al", "4i", 0.0235, 0, 0.7637], ["Al", "4i", 0.3976, 0, 0.9239], ["Al", "4i", 0.3998, 0, 0.4628]], "relaxed_in": "r²SCAN", "starting_structure": "a calculated one from the Alexandria database"}, "ground_state": {"method": "r²SCAN", "program": "dft", "energy_above_hull_meV_per_atom": 59, "magnetic_order": "none"}, "notes_on_the_results": {"notes": ["The free electrons' plasma energy is 9.32 eV (10.4 nearly perpendicular to the bc plane, 9.0 at 7° from c and 8.5 along b). The plasmon is given for light polarised in the direction in which the crystal conducts best. With the transitions between bands, the lowest plasmon lies at 14.65 eV, where that polarisation's ε₁ rises through zero and ε₂, with the free electrons' part, is 0.30.", "For light polarised in the direction in which the crystal conducts best, the ε₂ of the transitions between bands is already over 1 at 0.3 eV, the lowest energy that is looked at, so no onset is given. A clear window, in which it stays under 1 just above the plasmon, is looked for only where the plasmon lies under 5 eV.", "At 633 nm, depending on the polarisation, the reflectance runs from 84 to 91%, a contrast of 7 points.", "The absorption of a small sphere of it in water has no strong, clear peak between 0.5 and 5 eV, but rises to 34 μm² per μm³ by 5 eV. The sphere's plasmon needs ε₁ near −3.5 and a small ε₂."]}, "run_times": {"this_property": ["r²SCAN single point with independent-particle optics (10 atoms, 450 k-points, 84 bands, k·p interpolation between the k-points): 27 s on 16 vCPUs (AMD EPYC)."]}}